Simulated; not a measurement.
{"formula": "HfCo2P2", "space_group": "I4/mmm", "property": "magnetic ground state among collinear orders", "method": {"name": "r²SCAN", "program": "dft", "known_error": "On metals of V to Ni other than oxides and halides in our tests, it told rightly whether a magnet has a net moment or is an antiferromagnet in 82 of 96, made strong magnets' net moments 14% too large on average, and gave moments to 13 of 22 that have no magnetic order. Its competing phases and elements may have used any of our builds. Put on one zero, their energies agreed within 0.13 meV per atom in nine of ten, but about one magnetic run in fifty ended in another state."}, "notes": ["The moments are spins alone, and a site's is that within a sphere whose radius is about 0.4 of its atom's shortest bond.", "The values with spin–orbit coupling rest on a further run, with no atom moved and the spins started along c. All the others leave it out.", "r²SCAN puts the magnetic metals Cr, Fe and Co too low in energy beside many of their compounds, so one that has been made can seem unstable, most of all where that element is among its competing phases.", "Plain r²SCAN's moments in the antiferromagnetic metals that we tested were about right where the measured ones are large, but 1 to 2 μB too high where those are about 2 μB or less. Plain r²SCAN also gives moments, small or large, to many metals that have no magnetic order."], "caution": "Some of these results are doubtful; see the notes after them.", "values": {"magnetic_order": "antiferromagnetic", "kind_of_order_is_decided_in_this_method": true, "net_moment_μB_per_formula_unit": 0.0, "site_moments_μB": {"Co": [0.76, -0.76]}, "with_spin_orbit": {"sizes_of_spin_moments_μB": {"Co": 0.75}}, "without_it_on_the_same_k_points": {"sizes_of_spin_moments_μB": {"Co": 0.76}}, "list_of_orders": [{"order": "the ground state's order (spins opposed in none of the Co–Co pairs at 2.61 Å and all at 4.58 Å)", "energy_meV_per_magnetic_atom": -22}, {"order": "parallel spins", "energy_meV_per_magnetic_atom": 0}, {"order": "spins opposed in 1/4 of the Co–Co pairs at 2.61 Å and none at 4.58 Å", "energy_meV_per_magnetic_atom": 49}, {"order": "spins opposed in half of the Co–Co pairs at 2.61 Å and none at 4.58 Å (0.5 μB on Co)", "energy_meV_per_magnetic_atom": 66}]}, "structure": {"cell": {"a": 3.679, "c": 9.204}, "sites": [["Hf", "2a", 0, 0, 0], ["Co", "4d", 0, 0.5, 0.25], ["P", "4e", 0, 0, 0.379]], "relaxed_in": "r²SCAN", "starting_structure": "a calculated one from the Alexandria database"}, "ground_state": {"method": "r²SCAN", "program": "dft", "energy_above_hull_meV_per_atom": 61}, "notes_on_the_results": {"notes": ["By their coarse meshes of k-points, the list's energies can be several meV off.", "Spins are parallel out to 3.68 Å, and opposed in all of the Co–Co pairs at 4.60 Å and in none at 5.20 Å. The spins form alternating (001) layers, 4.6 Å apart.", "This is the lowest state found from ten collinear starts. The list's distances and energies, per Co, are from rougher runs with fewer k-points, on the structure relaxed from parallel spins. With the two compared states relaxed and with the full k-points, this state lies 22 meV per Co below parallel spins. The list leaves out further states, from +67 up."]}}